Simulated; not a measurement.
{"formula": "Ba2Ga5Ge3", "space_group": "P-4m2", "property": "orbital make-up of the electronic states", "method": {"name": "r²SCAN, with Löwdin's projections of the states", "program": "our DFT code", "known_error": "In our tests on 61 crystals, our DFT code and VASP agreed within 0.05 eV on a centre and 1 point on a share nine times in ten, but another choice of orbitals often changes a share by 10 to 60% of itself, and typically moves a centre by 0.1 eV, or by 0.3 for an early metal's d and 0.7 for a metal's p."}, "notes": ["Our DFT code projects the states on free atoms' orbitals, made orthogonal by Löwdin's method, and our own script averages over energy, so counts and shares are approximate.", "A shell's centre is the mean energy of the middle 80% of its filled states, over all its element's atoms, and its marks are the means around their 10% and 90% points. Its count includes its share of the bonds, so a formally empty shell has one too.", "Energies are from the Fermi level, and states are counted down to −17 eV. A shell may have gaps between its marks, so its centre is a mean and needn't be a level. Weight in a distant band can pull a mark far out, and the centre too.", "Densities of states are of both spins, and are converged to about 5%, except beside narrow peaks and in dips. Those at the Fermi level are averaged over about 0.1 eV, so beside a steep edge they take in its tail.", "The rest of the states lies in shells that aren't named, such as most elements' outer s, or in no orbital, as between the atoms. Most metals' empty p shells aren't projected on, so their neighbours' counts and shares take in part of that weight.", "The empty d shell of Ba is projected on for the shares, and not for the counts.", "The d shell of Ba is wide enough to take in part of the neighbours' states, so its weight at the Fermi level can be too high.", "These states are calculated without spin–orbit coupling, which would split Ba 5p."], "structure": {"cell": {"a": 4.759, "c": 10.125}, "sites": [["Ba", "2g", 0, 0.5, 0.2486], ["Ga", "1a", 0, 0, 0], ["Ga", "1b", 0.5, 0.5, 0], ["Ga", "1c", 0.5, 0.5, 0.5], ["Ga", "2g", 0, 0.5, 0.8757], ["Ge", "1d", 0, 0, 0.5], ["Ge", "2g", 0, 0.5, 0.618]], "relaxed_in": "r²SCAN", "starting_structure": "a calculated one from the Alexandria database"}, "values": {"filled_shells": {"Ba 5p": {"electrons_per_atom": 5.9, "centre_eV": -14.08, "lower_mark_eV": -14.3, "upper_mark_eV": -12.9}, "Ga 4s": {"electrons_per_atom": 1.2, "centre_eV": -6.36, "lower_mark_eV": -9.7, "upper_mark_eV": -2.1}, "Ga 4p": {"electrons_per_atom": 2.2, "centre_eV": -3.5, "lower_mark_eV": -9.7, "upper_mark_eV": -0.8}, "Ge 4s": {"electrons_per_atom": 1.4, "centre_eV": -8.66, "lower_mark_eV": -11.5, "upper_mark_eV": -3.3}, "Ge 4p": {"electrons_per_atom": 2.9, "centre_eV": -3.63, "lower_mark_eV": -8.8, "upper_mark_eV": -1.0}}, "states_at_the_fermi_level_per_eV_per_atom": 0.25, "mean_states_per_eV_per_atom_in_ranges_from_the_fermi_level": {"−1.5 to 0 eV": 0.31, "−0.3 to 0 eV": 0.27, "0 to 0.3 eV": 0.27, "0 to 1.5 eV": 0.43}, "shares_at_the_fermi_level_percent": {"Ga 4p": 39, "Ge 4p": 24, "Ba 5d": 16, "Ga 4s": 11, "Ge 4s": 5, "the rest": 5}, "states_at_the_fermi_level_per_eV_per_atom_of_its_element": {"Ba 5d": 0.2, "Ga 4s": 0.057, "Ga 4p": 0.19, "Ge 4s": 0.046, "Ge 4p": 0.2}}, "ground_state": {"method": "r²SCAN", "program": "our DFT code", "energy_above_hull_meV_per_atom": 82, "magnetic_order": "none"}, "notes_on_the_results": {"notes": ["Within 1.5 eV of the Fermi level the density of states, per eV and atom and averaged over about 0.1 eV, is highest (0.58) at +1.05 eV. Within 1.5 eV of the Fermi level it is lowest (0.23) at −0.50 eV.", "The remaining notes are on the crystal's structure and ground state.", "Another structure of this formula, one from Alexandria in space group Ibam, lies 16 meV per atom below the crystal."]}, "run_times": {"this_property": ["Our DFT code, r²SCAN single point with density of states, 2 runs (10 atoms, 256 k-points, 1,372-point k-mesh for the density of states): 20 to 21 s each on 16 vCPUs (AMD EPYC).", "Of these, the runs added for the analysis of the shells (methods run: r²SCAN) used 5.3 vCPU-minutes.", "Of these, the runs added for the analysis of the Fermi level (methods run: r²SCAN) used 5.6 vCPU-minutes.", "A calculation may also rest on runs that weren't added for it."]}}